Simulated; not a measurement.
{"formula": "CaAuAl", "space_group": "Pnma", "property": "electron–phonon coupling and superconductivity", "method": {"name": "Harmonic phonons and their coupling to the electrons by linear response in r²SCAN, without spin–orbit coupling, and then the isotropic Eliashberg equations, with an assumed μ* of 0.13, the conventional value (arXiv:cond-mat/9604124), which we take at the phonons' root mean square energy", "program": "dft", "known_error": "In our tests on 39 superconductors it gave 0.3 to 5.5 times the measured transition temperature, and typically 1.3 times, on 20 its λ was typically 1.5 times the value inferred from experiment, and a few metals that hardly superconduct, or don't, got transitions of up to 12 K."}, "notes": ["The mesh of phonons stands for a supercell 12 Å wide. The electrons' smearing of 0.4 eV, with which the phonons were calculated, can hide a weak charge-density wave. For the sums over the Fermi surface, the phonons and their coupling were interpolated onto a much denser mesh.", "Spin–orbit coupling is left out, which may matter with Au.", "A transition temperature of zero means that none was found down to 0.1 K."], "caution": "Some of these results are doubtful; see the notes after them.", "structure": {"cell": {"a": 7.286, "b": 4.511, "c": 7.758}, "sites": [["Ca", "4c", 0.0164, 0.25, 0.1808], ["Au", "4c", 0.2909, 0.25, 0.8839], ["Al", "4c", 0.1513, 0.25, 0.5662]], "relaxed_in": "r²SCAN", "starting_structure": "a calculated one from the Materials Project"}, "values": {"electron_phonon_coupling_lambda": 0.27, "lambda_by_the_element_that_moves": {"Ca": 0.07, "Au": 0.12, "Al": 0.08}, "three_lowest_branches_share_of_lambda_percent": 24, "most_strongly_coupled_share_of_the_zone_that_gives_half_of_lambda_percent": 45, "superconducting_temperature_K": 0.0, "superconducting_temperature_at_other_mu_star_K": {"0.10": 0, "0.16": 0}, "superconducting_temperature_anisotropic_K": 0.0, "sommerfeld_coefficient_with_phonon_enhancement_mJ_per_K2_per_mol_of_formula_units": 3.0, "states_of_both_spins_at_fermi_level_per_eV_per_atom": 0.33, "plasma_energy_eV": 4.0, "root_mean_square_fermi_speed_1e6_m_per_s": 0.64, "coupling_weighted_logarithmic_mean_phonon_energy_meV": 14, "coupling_weighted_root_mean_square_phonon_energy_meV": 20, "lambda_times_mean_square_phonon_energy_meV2": 110, "phonon_energy_below_which_half_of_lambda_lies_meV": 17, "highest_phonon_energy_meV": 35}, "ground_state": {"method": "r²SCAN", "program": "dft", "energy_above_hull_meV_per_atom": 0, "magnetic_order": "none"}, "notes_on_the_results": {"notes": ["With an eighth of the points on the mesh for the Fermi surface, λ comes out within 1%. The full mesh's density of states is within 3% of the converged one. The phonons' own mesh wasn't refined. At q = (0, 0, 0.5), q = (0, 0.5, 0.5), q = (0.5, 0, 0.5) and q = (0.5, 0.5, 0.5) in the reciprocal axes of the cell that is given, where a distortion would double the primitive cell, the phonons are merely interpolated, so an instability there could be missed."]}, "run_times": {"this_property": ["r²SCAN single point (12 atoms, 54 k-points): 10 s on 4 vCPUs (Intel Xeon).", "r²SCAN single point (12 atoms, 350 k-points): 7 s on 16 vCPUs (AMD EPYC).", "r²SCAN relaxation (12 atoms, 160 k-points, 2 steps): 8 s on 16 vCPUs (Intel Xeon).", "r²SCAN DFPT electron–phonon coupling with its ground state, Boltzmann resistivity and Eliashberg equations (12 atoms, 216 k-points, 8-point q-mesh, 4,096-point fine k- and q-mesh): 72 min on 60 vCPUs (Intel Xeon).", "Together these used 72 vCPU-hours."]}}